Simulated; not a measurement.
{"formula": "SrIrGa", "space_group": "P4/nmm", "property": "Mössbauer parameters", "of": {"nucleus": "193Ir"}, "method": {"name": "r²SCAN", "program": "dft", "known_error": "These runs use's own PAW data, which differ from the ground state's."}, "notes": ["Spin–orbit coupling is left out, which can move the gradients at and beside Ir. In our tests it moved some heavy elements' by next to nothing, and Bi's in Bi₂Se₃ by over half."], "caution": "The crystal's structure or ground state is in some doubt; see the notes after the results.", "structure": {"origin_choice": 2, "cell": {"a": 4.381, "c": 7.452}, "sites": [["Sr", "2c", 0.25, 0.25, 0.3059], ["Ir", "2a", 0.75, 0.25, 0], ["Ga", "2c", 0.25, 0.25, 0.8329]], "relaxed_in": "r²SCAN", "starting_structure": "a calculated one from the Open Quantum Materials Database"}, "values": {"sites": {"Ir": {"isomer_shift_mm_per_s": -0.15, "quadrupole_splitting_mm_per_s": 3.95, "Vzz_1e21_V_per_m2": 25.6, "asymmetry": 0, "Vzz_axis": "along c"}}}, "ground_state": {"method": "r²SCAN", "program": "dft", "energy_above_hull_meV_per_atom": 0, "magnetic_order": "none"}, "notes_on_the_results": {"notes": ["The parameters are for atoms at rest. Velocities are for the γ ray of 73 keV. The splitting has the sign of eQVzz, for the ground level's tabulated quadrupole moment Q of +751 mb (Stone, IAEA, INDC(NDS)-0833, 2021).", "By Löwdin's projections in the DFT code, Ir's d orbitals hold 8.14 electrons, and dxy + dx²−y² − (dxz + dyz)/2 − dz² is −0.24, with z along the axis of Vzz. These counts move charge from anions to cations, so they compare only between sites with like neighbours, and to about 0.03 electron. A positive imbalance makes Vzz more positive, but uneven p orbitals, which aren't counted, often outweigh it.", "The isomer shift is against Ir metal, from the density at the nucleus by a straight line that is fitted to the measured shifts of 7 sites. So few sites make the known error itself unsure, and five of them are complex ions, which we calculated in salts of our own choice.", "The remaining notes are on the crystal's structure and ground state.", "The ground state's bands, in r²SCAN, touch or overlap only slightly, and that functional can close a real gap.", "Spin–orbit coupling takes the ground state's density of states at the Fermi level from 0.12 to 0.26 per eV per atom."]}, "run_times": {"this_property": ["r²SCAN single point with electric field gradients (6 atoms, 2,704 k-points): 32 s on 4 vCPUs (Intel Xeon).", "r²SCAN single point with electric field gradients on a coarser k-mesh as a check (6 atoms, 1,280 k-points): 29 s on 4 vCPUs (Intel Xeon).", "r²SCAN single point (6 atoms, 640 k-points): 18 s on 4 vCPUs (AMD EPYC).", "Together these used 5.3 vCPU-minutes."]}}